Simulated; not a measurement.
{"formula": "CsFe(SO4)2", "space_group": "P-3", "property": "relaxed structure and formation energy", "method": {"name": "r²SCAN+U (U = 2.5 eV on Fe)", "program": "dft", "known_error": "On oxides and halides with a U in our tests, it missed measured formation enthalpies by 0.03 eV per atom and volumes by 1% on average. Its competing phases and elements may have used any of our builds. Put on one zero, their energies agreed within 0.13 meV per atom in nine of ten, but about one magnetic run in fifty ended in another state."}, "notes": ["A learned potential took the relaxation's first steps, and DFT finished it. No distortion of lower symmetry was looked for, except any that an order of spins or orbitals brings, so the crystal may be unstable against one.", "The hull is built from a list of measured and predicted phases of these elements, in the same method. Most of those were relaxed by a learned potential and then loosely by DFT, which in a few left the potential's cell as it was.", "The energies of the metals with a U, and of O₂, F₂ and Cl₂, each have a shift that is fitted to measured formation enthalpies.", "A label such as O1 counts that element's sites, in the structure's order.", "The formation energy is relative to bcc Cs, Fe's fitted energy, orthorhombic S₈ and O₂'s fitted energy.", "Our list of phases has no other structure of this formula, so none was compared.", "Its gap is called direct or indirect in the zone of the magnetic cell, which is twice as large as the crystal's primitive cell and folds its bands.", "In our tests on oxides, the gap in r²SCAN with a U missed measured ones by 0.5 eV on average, and was about as often too wide as too narrow.", "r²SCAN+U can choose the wrong magnetic order, or give one to a crystal that really has none."], "structure": {"cell": {"a": 4.914, "c": 8.817}, "sites": [["Cs", "1a", 0, 0, 0], ["Fe", "1b", 0, 0, 0.5], ["S", "2d", "1/3", "2/3", 0.3095], ["O", "2d", "1/3", "2/3", 0.1446], ["O", "6g", 0.0753, 0.3609, 0.3661]], "relaxed_in": "r²SCAN+U (U = 2.5 eV on Fe)", "before_relaxation": {"source": "a calculated one from the Materials Project", "space_group": "P-3", "cell": {"a": 4.974, "c": 9.064}, "sites": [["Cs", "1a", 0, 0, 0], ["Fe", "1b", 0, 0, 0.5], ["S", "2d", "1/3", "2/3", 0.3129], ["O", "2d", "1/3", "2/3", 0.1513], ["O", "6g", 0.08, 0.3605, 0.3683]]}}, "values": {"formation_energy_eV_per_atom": -1.799, "energy_above_hull_meV_per_atom": 0, "band_gap_eV": 2.6, "gap_is_direct": true, "least_direct_gap_eV": 2.6, "density_g_per_cm3": 3.43, "volume_Å3_per_atom": 15.37, "magnetic_order": "antiferromagnetic", "kind_of_order_is_decided_in_this_method": true, "net_moment_μB_per_formula_unit": 0.0, "dimensions_of_bonding": 3, "is_polar": false, "nearest_neighbours_Å": {"S–O": 1.45, "Fe–O": 2.0, "Cs–O": 3.11}, "neighbours": {"Cs": "12 O (6 at 3.11 and 6 at 3.61 Å)", "Fe": "6 O at 2.00 Å [FeO₆ octahedron]", "S": "4 O (1 at 1.45 and 3 at 1.49 Å)", "O1": "1 S at 1.45 Å and 3 Cs at 3.11 Å", "O2": "1 S at 1.49 Å, 1 Fe at 2.00 Å (S–O–Fe 141°) and 1 Cs at 3.61 Å"}, "shortest_distances_of_other_pairs_Å": {"Cs–S": 3.94}, "lowest_mixture_of_other_formulas": [{"formula": "Fe2(SO4)3", "space_group": "R-3", "share_of_atoms": 0.708, "formation_energy_eV_per_atom": -1.604, "structure_is_from": "the Materials Project"}, {"formula": "Cs2SO4", "space_group": "Pnma", "share_of_atoms": 0.292, "formation_energy_eV_per_atom": -2.128, "structure_is_from": "the Materials Project"}], "energy_above_that_mixture_meV_per_atom": -42}, "measured": ["The measured magnetic order is antiferromagnetic, in a 120° helical pattern, at 1.3 K, by neutron diffraction, on a powder (Serrano-González et al., Journal of Applied Physics, 1998).", "A real order can be non-collinear, or repeat over a longer distance than any of the few arrangements that are calculated."], "notes_on_the_results": {"notes": ["Through its 6 O, Fe shares corners with 6 S. Through its 4 O, S shares corners with 3 Fe. That count leaves out Cs.", "The relaxed crystal is itself among the listed phases, one from the Materials Project, and the Materials Project or the COD lists a sample in its space group.", "Occupations of the d shells' natural orbitals, out of 1 for each spin, with U = 2.5 eV on Fe: Fe, majority 0.99 × 5 and minority 0.22, 0.21, 0.11, 0.08 × 2."]}, "run_times": {"relaxation_and_ground_state": ["r²SCAN+U single point, 6 runs: from 6 s (12 atoms, 75 k-points, light settings) to 11 s (24 atoms, 36 k-points, spin-polarised, light settings) on 4 vCPUs (AMD EPYC), summing to 51 s.", "r²SCAN+U single point, 5 runs (spin-polarised): from 7 s (24 atoms, 36 k-points, light settings) to 26 s (24 atoms, 144 k-points) on 16 vCPUs (AMD EPYC), summing to 59 s.", "r²SCAN+U relaxation (12 atoms, 75 k-points, spin-polarised, 6 steps): 11 s on 16 vCPUs (AMD EPYC).", "r²SCAN+U single point with band energies, 2 runs (24 atoms, 144 k-points, spin-polarised): 20 s (bands at 14 k-points) and 38 s (bands at 108 k-points) on 16 vCPUs (AMD EPYC).", "Together these used 38 vCPU-minutes."]}}